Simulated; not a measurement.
{"formula": "MgZnSi", "space_group": "F-43m", "property": "plasma frequency and Fermi velocity", "method": {"name": "r²SCAN", "program": "The DFT code and BoltzTraP2 26.3.1", "known_error": "In our tests on 28 metals, its plasma frequencies missed the measured ones by 13% in the median and were mostly too high, most of all in the magnets Fe and FeSn, at 1.7 and 2.6 times the measured."}, "notes": ["BoltzTraP2 interpolated the bands from 328 irreducible k-points. The sums over the Fermi surface are at 300 K, without spin–orbit coupling. The plasma frequency is Drude's, unscreened. All electrons are taken to have one mean free path λ, which isn't calculated. Correlations that make electrons heavier are left out."], "structure": {"cell": {"a": 6.061}, "sites": [["Mg", "4a", 0, 0, 0], ["Zn", "4b", 0.5, 0.5, 0.5], ["Si", "4c", 0.25, 0.25, 0.25]], "relaxed_in": "r²SCAN", "starting_structure": "a calculated one from the Alexandria database"}, "values": {"plasma_frequency_eV": 1.67, "rms_fermi_velocity_1e5_m_per_s": 4.78, "resistivity_times_mean_free_path_1e-16_ohm_m2": 86.2}, "ground_state": {"method": "r²SCAN", "program": "dft", "energy_above_hull_meV_per_atom": 80, "magnetic_order": "none"}, "notes_on_the_results": {"notes": ["On their own k-mesh, these sums have 0.087 states per eV and atom at the Fermi level."]}, "run_times": {"this_property": ["r²SCAN single point with band energies, 5 runs (3 atoms, 9×9×9 k-mesh): from 8 s (bands at 56 k-points) to 14 s (bands at 320 k-points) on 4 vCPUs (Intel Xeon), summing to 57 s.", "BoltzTraP2, band interpolation and Boltzmann transport, 3 runs (3 atoms, 5 bands): from 4 s (120 irreducible k-points) to 7 s (328 irreducible k-points) on 4 vCPUs (AMD EPYC), summing to 17 s.", "Together these used 4.9 vCPU-minutes."]}}